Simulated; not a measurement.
{"formula": "Hg2Ni2SF6", "space_group": "Fd-3m", "property": "refractive index and optical absorption", "method": {"name": "r²SCAN+U by independent particles, moved to HSE06's gap, without excitons, local fields, phonons or spin–orbit coupling", "program": "dft", "known_error": "We have no test on magnets, and in our tests on 54 other crystals with direct gaps over 1.2 eV, it missed the refractive index measured below the gap by 3% on average."}, "notes": ["In a magnet one shift for all transitions is crude, and those within an ion's own shell, which colour many such crystals, are missing. Its magnetic order, with its orbitals, has less symmetry than the given structure, and so adds to any difference between polarisations. Domains, or warmth, would average that part out. If p, d or f levels of Hg form a band edge, spin–orbit coupling mixes them, which can brighten a weak or forbidden transition, though not one that parity forbids.", "The onsets share the error of HSE06's gap. In our tests on 44 magnetic insulators of 3d metals, HSE06 missed the measured gap, mostly an edge of absorption, by 0.7 eV on average, and was usually too wide.", "The remaining notes are on the crystal's structure and ground state.", "In our tests on five chlorides and bromides, the gap in r²SCAN with a U was up to 1.5 eV too narrow. We have tested no fluoride, whose gap may be several eV too narrow.", "r²SCAN+U can choose the wrong magnetic order, or give one to a crystal that really has none."], "values": {"refractive_index_at_long_wavelengths": 1.88, "electronic_permittivity": 3.52, "refractive_index_at_589_nm": 1.92, "abbe_number": 31, "onset_of_direct_absorption_at_1_per_μm_eV": 4.3, "onset_above_band_gap_eV": 1.14, "onset_of_direct_absorption_at_10_per_μm_eV": 5.25, "direct_absorption_at_589_nm_per_μm": 0, "efficiency_of_an_ideal_solar_cell_0.5_μm_thick_by_direct_absorption_percent": 0.1}, "structure": {"origin_choice": 2, "cell": {"a": 10.731}, "sites": [["Hg", "16c", 0, 0, 0], ["Ni", "16d", 0.5, 0.5, 0.5], ["S", "8a", 0.125, 0.125, 0.125], ["F", "48f", 0.4309, 0.125, 0.125]], "relaxed_in": "r²SCAN+U (U = 2.4 eV on Ni)", "starting_structure": "a calculated one from the Materials Project"}, "ground_state": {"method": "r²SCAN+U", "program": "dft", "energy_above_hull_meV_per_atom": 0, "magnetic_order": "antiferromagnetic"}, "notes_on_the_results": {"notes": ["Every transition is moved up by 0.95 eV, which makes the least direct gap 3.16 eV, as in HSE06. That is also its band gap.", "The transition across r²SCAN+U's least direct gap, at Γ, is forbidden or nearly so: its Kane energy 2|p|²/m is under 0.01 eV. The first transition at that point whose mean Kane energy is 1 eV or more lies 2.06 eV higher.", "Direct absorption that is under 1 per μm, but can still matter in a thick piece, begins at the least direct gap of 3.16 eV.", "The polarisations' onsets lie close together: their spread, from where one reaches 1 per μm to where all do, is 0.05 eV.", "Up to 10 eV, the mean ε₂, smoothed, has peaks of 4.4 at 6.9 eV, 4.4 at 7.7 eV, 4.4 at 8.4 eV and 4.1 at 9.1 eV.", "Sunlight (AM1.5G) offers 1.2 mA/cm² above the band gap of 3.16 eV, of which a film 500 nm thick on a mirror, with no reflection at its front, absorbs 0.1. With only the radiative loss of a perfect absorber with that gap, a film's efficiency would be 0.1%."]}, "run_times": {"this_property": ["HSE06 single point with band energies (22 atoms, 3×3×3 k-mesh, bands at 4 k-points, spin-polarised): 81 s on 16 vCPUs (AMD EPYC).", "r²SCAN+U single point with independent-particle optics, 2 runs (22 atoms, 5×5×5 k-mesh, spin-polarised): 50 s (1 k-point for the optics, 52 empty bands) and 20 min (87 empty bands) on 16 vCPUs (AMD EPYC).", "Together these used 5.8 vCPU-hours."]}}